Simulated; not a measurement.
{"formula": "NiRu2Ir2", "space_group": "C2/c", "property": "plasma frequency and Fermi velocity", "method": {"name": "r²SCAN", "program": "The DFT code and BoltzTraP2 26.3.1", "known_error": "In our tests on 28 metals, its plasma frequencies missed the measured ones by 13% in the median and were mostly too high, most of all in the magnets Fe and FeSn, at 1.7 and 2.6 times the measured."}, "notes": ["BoltzTraP2 interpolated the bands from 3349 irreducible k-points. The sums over the Fermi surface are at 300 K, without spin–orbit coupling. The plasma frequency is Drude's, unscreened. All electrons are taken to have one mean free path λ, which isn't calculated. Correlations that make electrons heavier are left out.", "These are the figures of the magnetic order that is given, and can change much with that order."], "caution": "The crystal's structure or ground state is in some doubt; see the notes after the results.", "values": {"plasma_frequency_eV": 3.59, "rms_fermi_velocity_1e5_m_per_s": 2.5, "resistivity_times_mean_free_path_1e-16_ohm_m2": 10.8, "lowest_plasma_frequency_eV": 3.26, "highest_plasma_frequency_eV": 4.0, "resistivity_times_mean_free_path_along_best_axis_1e-16_ohm_m2": 9.09, "resistivity_times_mean_free_path_along_worst_axis_1e-16_ohm_m2": 12.6, "spin_polarisation_of_current_percent": -24}, "structure": {"cell": {"a": 9.012, "b": 4.641, "c": 6.806, "beta": 111.11}, "sites": [["Ni", "4e", 0, 0.1659, 0.25], ["Ru", "8f", 0.1021, 0.3325, 0.9494], ["Ir", "8f", 0.1961, 0.165, 0.6449]], "relaxed_in": "r²SCAN", "starting_structure": "a calculated one from the Alexandria database"}, "ground_state": {"method": "r²SCAN", "program": "dft", "energy_above_hull_meV_per_atom": 62, "magnetic_order": "ferromagnetic"}, "notes_on_the_results": {"notes": ["The plasma frequency is 4.00 eV at 15° from the normal to the ab plane, 3.47 at 15° from a and 3.26 along b, with a root mean square of 3.59.", "The resistivity times λ is 9.09 × 10⁻¹⁶ Ω m² at 20° from the normal to the ab plane, 11.3 at 20° from a and 12.6 along b, with a harmonic mean of 10.8.", "The mean plasma frequency is 2.22 eV for the majority spin and 2.83 eV for the minority spin, which add in squares. In these sums the two spins have 0.52 and 0.53 states per eV and atom, with root-mean-square velocities of 2.20 and 2.77 × 10⁵ m/s. With one relaxation time, the current's spin polarisation is 24%, in favour of the minority spin.", "The remaining notes are on the crystal's structure and ground state.", "DFT often gives a metal weak moments that the real one lacks, so this one's may not be real."]}, "run_times": {"this_property": ["r²SCAN single point with band energies, 15 runs (10 atoms, 720 k-points, spin-polarised): from 31 s (bands at 382 k-points) to 3.4 min (bands at 478 k-points) on 16 vCPUs, summing to 21 min.", "BoltzTraP2, band interpolation and Boltzmann transport, 3 runs (10 atoms, 19 bands): from 6 s (152 irreducible k-points) to 11 s (1,146 irreducible k-points) on 4 vCPUs (AMD EPYC), summing to 24 s.", "BoltzTraP2, band interpolation and Boltzmann transport (10 atoms, 19 bands, 3,349 irreducible k-points): 35 s on 32 vCPUs (Intel Xeon).", "Together these used 6.0 vCPU-hours."]}}